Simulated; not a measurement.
{"material": "ZrO2 with La on 6.25% of the cation sites, Al on 6.25% of the cation sites and compensating vacancies on 3.12% of the O sites, stress-free", "series": ["Fluorite oxides with 2 La on cation sites, 2 Al on cation sites and 2 anion vacancies, in a cell of 32 formula units, stress-free: the host changes", "ZrO2 with n La on cation sites, n Al on cation sites and n anion vacancies, in a cell of 32 formula units, stress-free: the number n changes", "ZrO2 with 2 La on cation sites, 2 X on cation sites and 2 anion vacancies, in a cell of 32 formula units, stress-free: the element X changes"], "method": "Plane-wave PAW DFT in our DFT code, with static nuclei, in a neutral periodic cell of 32 formula units, Zr28La2Al2O62. Structures were searched with the learned potential PET-MAD, which also proposed the steps, and relaxed on r²SCAN+rVV10's forces at the k-point (¼, ¼, ¼). Values in r²SCAN, PBEsol and LDA are each relaxed again in that functional, on its own lattice, and HSE06's are single points on the r²SCAN+rVV10 structures. Energies, gaps and charges are taken on four k-points that include Γ, after a search for lower electronic states, which also tries spin in the main method, and in the others if the gap is narrow. A gap is between the last filled and the first empty level there, a defect's included. The smooth cutoff is centred at 570 eV, or 510 eV in HSE06. The cell's edges are free and its angles held. The polar phase's long axis is a, its polar and spacer layers alternate along b, and its polar axis is c. Space groups are those of the pure oxides. The starting state was tested for a plateau by relaxing its atoms further, towards 0.001 eV/Å, and then its cell if they moved, and any fall of over 0.5 meV per formula unit was kept. The reversed states and any minimum on a route weren't tested so. The cations are in one fixed quasi-random arrangement. Coordinations are Hoppe's effective ones, with their weighted bond lengths. The dopants' and vacancies' sites aren't searched again in the reversed state, so it can differ in energy. Uniform reversal is a climbing elastic band on which the rows of anions along c are held in step, as is the ions' net shift along a and b. The atoms are otherwise free. A barrier is its top over the starting state. That top wasn't tested for a second unstable direction, so a lower way may lie beside it. The polarisation is half the charge that a reversal moves along c, by Berry phases. Those phases, and the images' and the reversed state's energies, are at (¼, ¼, ¼). The steepest slope is the field along c at which the band's own path would run downhill throughout. Nothing is relaxed in a field, so it only estimates the intrinsic coercive field. Real films switch by nuclei and moving walls, at lower fields. The free path holds no atoms, and its barrier depends on the cell's size. It was searched with PET-MAD, on which its way between the saddles rests. The other methods have only the saddle that is highest in the main one.", "known_errors": ["The checks against measurements give mean differences, for r²SCAN+rVV10 unless another method is named. Our marks were set beforehand. A value's is in brackets, and changes between compositions or stresses have to be within 50% of their size, with 80% going the right way.", "The polarisation by the tetragonal route, against spontaneous ones inferred from Y-doped HfO2 films: 12% off on 3 values (mark 20%). This met our marks.", "That polarisation, against √3 times the remanent one of (111) HfO2 films with Ce, Y or Zr: 2.1 times as large on 5 values (mark 20%); the changes are 46% off; 2 of 2 go the right way. This missed our marks. A remanent value counts only the part of a film that is polar and switches.", "The steepest slope of a uniform reversal's energy against its polarisation, on the route where it's least, against the coercive fields along c of (111) HfO2 films with Ce, Y or Zr: 7.7 times as large on 5 values (mark 50%). This missed our marks. Films switch by nuclei and moving walls.", "Barriers have no measured values. Other dopants weren't checked, nor the effects of vacancies or strain.", "VASP's r²SCAN+rVV10 differs by 4% on 22 barriers (of 74 meV per formula unit on average).", "In undoped crystals, on 24 barriers (of 106 meV per formula unit on average), the differences from the RPA are 5% for r²SCAN+rVV10, 7% for r²SCAN, 5% for PBEsol, 9% for LDA and 12% for HSE06.", "The free path is searched twice, the second time harder, and the lower sound one is kept. ", "Our DFT code warns that the Berry phases' mesh is coarse, but 2×2×4 k-points changed 15 polarisations by 0.3% at most.", "Another quasi-random arrangement of the dopants changed 48 uniform barriers by 11% on average, and 37 meV per formula unit at most."], "doubts": ["Some of these results are doubtful; see the notes after them."], "starting_state": {"r²SCAN+rVV10": {"a_b_c_A": [5.276, 5.097, 5.124], "volume_per_cation_site_A3": 34.45, "by_element": {"La": {"coordination": 7.0, "bond_A": 2.406, "bader_charge_e": 2.15}, "Zr": {"coordination": 6.4, "bond_A": 2.137, "bader_charge_e": 2.68}, "Al": {"coordination": 4.7, "bond_A": 1.868, "bader_charge_e": 2.58}, "O": {"coordination": 3.1, "bond_A": 2.117, "bader_charge_e": -1.36}}, "mean_anion_shifts_from_fluorite_A": {"tetragonal_along_a": 0.334, "polar_along_c": 0.211, "antipolar_along_c": 0.203}}, "gap_eV": {"r²SCAN+rVV10": 4.09, "HSE06": 5.2}}, "uniform_reversal": {"by the tetragonal structure": {"motion": "The threefold oxygens go back through their fluorite sites, and the same layers end polar.", "no_band_to_a_reversed_state": "In r²SCAN+rVV10 the reversed state relaxed to a structure nearer to the tetragonal phase. It ended 0.32 Å rms from the pure tetragonal phase, with 3 atoms over 0.7 Å from its sites, and 17% of the way to the polar phase.", "barrier_to_the_tetragonal_phase_meV_per_formula_unit": {"r²SCAN+rVV10": 0.8, "HSE06": 0.4}, "r²SCAN+rVV10": {"tetragonal_minimum": "yes", "anions'_mean_travel_against_the_cations_A": 0.154, "effective_charge_of_an_anion_over_that_travel_e": -1.94, "images": {"charge_switched_uC_per_cm2": [0.0, 5.0, 9.1, 13.5, 17.9, 22.6, 27.0], "energy_meV_per_formula_unit": [0.0, 0.9, -0.1, -2.2, -7.4, -14.0, -17.1], "largest_force_left_eV_per_A": 0.03}}, "top": {"r²SCAN+rVV10": {"a_b_c_A": [5.266, 5.104, 5.127], "volume_per_cation_site_A3": 34.46, "by_element": {"La": {"coordination": 7.2, "bond_A": 2.414, "bader_charge_e": 2.15}, "Zr": {"coordination": 6.3, "bond_A": 2.136, "bader_charge_e": 2.68}, "Al": {"coordination": 4.3, "bond_A": 1.845, "bader_charge_e": 2.58}, "O": {"coordination": 3.1, "bond_A": 2.115, "bader_charge_e": -1.36}}, "mean_anion_shifts_from_fluorite_A": {"tetragonal_along_a": 0.32, "polar_along_c": 0.181, "antipolar_along_c": 0.164}}, "gap_eV": {"r²SCAN+rVV10": 4.15, "HSE06": 5.27}}}, "with the layers changing roles": {"motion": "The spacer layers turn polar as the polar ones turn into spacers. Halfway is the Pbcn structure, or the tetragonal one where the antipolar shift vanishes.", "barrier_meV_per_formula_unit": {"r²SCAN+rVV10": 28.8, "r²SCAN": 30.7, "PBEsol": 31.2, "HSE06": 34.5}, "polarisation_uC_per_cm2": {"r²SCAN+rVV10": 41.8, "r²SCAN": 40.4, "PBEsol": 42.6}, "steepest_slope_as_a_field_there_and_back_MV_per_cm": {"r²SCAN+rVV10": [9.5, 9.9], "r²SCAN": [11.5, 10.2], "PBEsol": [8.9, 7.6]}, "reversed_state's_energy_meV_per_formula_unit": {"r²SCAN+rVV10": 22.3, "r²SCAN": 26.9, "PBEsol": 24.0}, "antipolar_shift_near_halfway_A": {"r²SCAN+rVV10": 0.02, "r²SCAN": 0.01, "PBEsol": 0.01}, "r²SCAN+rVV10": {"anions'_mean_travel_against_the_cations_A": 0.474, "effective_charge_of_an_anion_over_that_travel_e": -1.96, "images": {"charge_switched_uC_per_cm2": [0.0, 4.9, 8.6, 12.2, 16.2, 21.0, 25.2, 28.5, 30.8, 32.1, 32.2, 31.7, 35.2, 39.8, 46.0, 52.4, 58.7, 65.0, 70.4, 75.9, 80.0, 83.7], "energy_meV_per_formula_unit": [0.0, 1.5, 2.8, 4.5, 6.2, 6.1, 7.0, 12.2, 17.1, 16.8, 12.3, 8.1, 8.4, 11.7, 15.6, 19.2, 23.5, 27.5, 28.5, 26.9, 24.2, 22.3], "largest_force_left_eV_per_A": 0.07}}, "top": {"r²SCAN+rVV10": {"a_b_c_A": [5.256, 5.093, 5.123], "volume_per_cation_site_A3": 34.29, "by_element": {"La": {"coordination": 6.9, "bond_A": 2.418, "bader_charge_e": 2.15}, "Zr": {"coordination": 6.2, "bond_A": 2.131, "bader_charge_e": 2.68}, "Al": {"coordination": 4.5, "bond_A": 1.868, "bader_charge_e": 2.58}, "O": {"coordination": 3.0, "bond_A": 2.11, "bader_charge_e": -1.36}}, "mean_anion_shifts_from_fluorite_A": {"tetragonal_along_a": 0.321, "polar_along_c": -0.186, "antipolar_along_c": 0.19}}, "gap_eV": {"r²SCAN+rVV10": 4.05, "HSE06": 5.16}}}, "across the cation planes": {"motion": "The threefold oxygens go on through a plane of cations, by the Pbcm structure. That moves charge the opposite way to the other two routes.", "no_band_to_a_reversed_state": "In r²SCAN+rVV10 the reversed state relaxed to a structure nearer to the tetragonal phase. It ended 0.39 Å rms from the pure tetragonal phase, with 8 atoms over 0.7 Å from its sites, and 19% of the way to the antipolar phase."}}, "lowest_free_path_found": {"search": "PET-MAD relaxed 6 paths, towards 1 reversed state. The one that was kept, by its r²SCAN+rVV10 top, began as the route with the layers changing roles, taken as a moving front. It has 2 high summits in PET-MAD, of which r²SCAN+rVV10 refined 1.", "barrier_meV_per_formula_unit": null}, "changes": {"from": "ZrO2, stress-free", "the barrier to uniform reversal with the layers changing roles, in meV per formula unit": "Not compared, as the two cases' bands pass by different structures halfway."}, "r²SCAN+rVV10_structure_at_the_top_with_the_layers_changing_roles": {"cell_A": [[10.512, 0.0, 0.0], [0.0, 10.187, 0.0], [0.0, 0.0, 10.246]], "fractional_positions": {"La": "0.0091 0.0076 0.0097; 0.4971 0.5116 0.5412", "Zr": "0.0147 0.9972 0.5250; 0.9842 0.2569 0.2753; 0.9872 0.2617 0.7756; 0.0004 0.4936 0.0270; 0.0206 0.4914 0.5219; 0.9901 0.7593 0.2678; 0.9922 0.7566 0.7742; 0.2398 0.0008 0.2694; 0.2509 0.9934 0.7540; 0.2569 0.2778 0.0561; 0.2570 0.2590 0.5145; 0.2392 0.4843 0.7875; 0.2517 0.7459 0.0323; 0.2450 0.7499 0.5006; 0.5079 0.0156 0.0329; 0.5201 0.9776 0.5297; 0.4961 0.2535 0.2904; 0.4894 0.2452 0.7813; 0.4982 0.4969 0.0281; 0.4892 0.7556 0.2685; 0.7390 0.9939 0.2805; 0.7371 0.9902 0.7764; 0.7521 0.2593 0.0232; 0.7653 0.2573 0.5321; 0.7330 0.4956 0.2772; 0.7337 0.4953 0.7731; 0.7549 0.7591 0.0262; 0.7787 0.7548 0.5228", "Al": "0.2233 0.5121 0.2742; 0.5208 0.7663 0.7681", "O": "0.1653 0.1246 0.1326; 0.0816 0.1190 0.3710; 0.1874 0.0859 0.5915; 0.1078 0.1119 0.8281; 0.0993 0.3733 0.1545; 0.1574 0.3880 0.3943; 0.1108 0.3614 0.6462; 0.1340 0.3594 0.9099; 0.1622 0.6041 0.1297; 0.0934 0.6257 0.3798; 0.2247 0.5892 0.6120; 0.0706 0.5951 0.8557; 0.1175 0.8602 0.1499; 0.1381 0.8769 0.3921; 0.1180 0.8554 0.6400; 0.1591 0.8541 0.8844; 0.4149 0.1668 0.1276; 0.3334 0.1377 0.3718; 0.4226 0.1059 0.6473; 0.3650 0.0759 0.8946; 0.3449 0.4170 0.1709; 0.4031 0.3589 0.4229; 0.3534 0.3582 0.6715; 0.3849 0.3625 0.9161; 0.4244 0.6655 0.1044; 0.3314 0.6338 0.3571; 0.3861 0.8309 0.6676; 0.3237 0.6275 0.8855; 0.3570 0.9033 0.1240; 0.3882 0.8777 0.3992; 0.6601 0.1127 0.1267; 0.5760 0.0921 0.3720; 0.6799 0.0880 0.6103; 0.6089 0.1195 0.8805; 0.5972 0.3697 0.1531; 0.6507 0.3596 0.3992; 0.6161 0.3397 0.6603; 0.6315 0.3818 0.9076; 0.6647 0.6015 0.0937; 0.5814 0.6074 0.3445; 0.7020 0.5912 0.5920; 0.5521 0.5993 0.7966; 0.6076 0.8709 0.1525; 0.6463 0.8581 0.4052; 0.6275 0.8457 0.6544; 0.5970 0.8616 0.8982; 0.9017 0.1660 0.1249; 0.8261 0.1488 0.3707; 0.9305 0.1566 0.6119; 0.8452 0.1416 0.8683; 0.8497 0.4026 0.1458; 0.8980 0.3914 0.4023; 0.8646 0.3933 0.6525; 0.8825 0.3871 0.9013; 0.9196 0.6594 0.1035; 0.8361 0.6489 0.3567; 0.9481 0.6550 0.6099; 0.8163 0.6488 0.8599; 0.8507 0.8879 0.1491; 0.8961 0.8915 0.3924; 0.8713 0.8951 0.6436; 0.8676 0.8781 0.8863"}}, "notes_on_the_results": {"doubts": ["The cell that is listed as the polar phase is strongly distorted, and lies 28% of the way to the tetragonal phase. The other energies count from it.", "In LDA, the polar phase relaxed to a structure nearer to the tetragonal phase. It ended 0.24 Å rms from the pure tetragonal phase, with 0 atoms over 0.7 Å from its sites, and 15% of the way to the polar phase.", "On the route with the layers changing roles, in r²SCAN+rVV10, r²SCAN and PBEsol, an atom ends on another site than its own, as when it fills a vacancy. That hop is part of the route's energies and of the charge that it moves.", "The structure found as the free path's top lies no higher than an end of its path in r²SCAN+rVV10 (3.1 meV per formula unit), so no barrier is given.", "r²SCAN+rVV10 found no saddle near the free path's top, which was only relaxed across PET-MAD's path, and wasn't relaxed in other functionals.", "The free path's top lies at 0.90 eV a cell in PET-MAD and 0.09 in r²SCAN+rVV10, where an atom has moved 2.12 Å from the path. So the search is a poor guide here, and it wasn't tested that this saddle still joins the two states."]}, "run_times": ["tighter r²SCAN+rVV10 relaxations of the phases in our DFT code, 12 runs (94 atoms): 57 to 184 s each on 8 vCPUs (AMD EPYC, Intel Xeon).", "one route's r²SCAN+rVV10 relaxations and elastic bands in our DFT code, with starts and steps from PET-MAD, 3 runs (94 atoms): 626 to 2,705 s each on 8 vCPUs (AMD EPYC, Intel Xeon).", "a search for paths with PET-MAD, and its r²SCAN+rVV10 saddles in our DFT code, 2 runs (94 atoms): 695 to 744 s each on 16 vCPUs (Intel Xeon).", "r²SCAN+rVV10 single points in our DFT code, with a search for lower electronic states and Bader charges (94 atoms): 1,793 s on 8 vCPUs (Intel Xeon).", "the phases, bands and saddle relaxed again in r²SCAN, in our DFT code, with steps from PET-MAD (94 atoms): 1,043 s on 8 vCPUs (Intel Xeon).", "tighter r²SCAN relaxations of the phases in our DFT code (94 atoms): 1,109 s on 8 vCPUs (Intel Xeon).", "r²SCAN single points in our DFT code, with a search for lower electronic states (94 atoms): 556 s on 8 vCPUs (Intel Xeon).", "the phases, bands and saddle relaxed again in PBEsol, in our DFT code, with steps from PET-MAD (94 atoms): 909 s on 8 vCPUs (Intel Xeon).", "tighter PBEsol relaxations of the phases in our DFT code (94 atoms): 200 s on 8 vCPUs (AMD EPYC).", "PBEsol single points in our DFT code, with a search for lower electronic states (94 atoms): 83 s on 8 vCPUs (AMD EPYC).", "the phases, bands and saddle relaxed again in LDA, in our DFT code, with steps from PET-MAD (94 atoms): 395 s on 8 vCPUs (Intel Xeon).", "tighter LDA relaxations of the phases in our DFT code (94 atoms): 106 s on 8 vCPUs (AMD EPYC).", "LDA single points in our DFT code, with a search for lower electronic states (94 atoms): 42 s on 8 vCPUs (AMD EPYC).", "HSE06 single points in our DFT code, with a search for lower electronic states (94 atoms): 2,493 s on 16 vCPUs (Intel Xeon).", "r²SCAN+rVV10 single points in our DFT code, with a search for lower electronic states and Berry phases (94 atoms): 1,170 s on 8 vCPUs (AMD EPYC).", "r²SCAN single points in our DFT code, with a search for lower electronic states and Berry phases (94 atoms): 2,209 s on 8 vCPUs (Intel Xeon).", "PBEsol single points in our DFT code, with a search for lower electronic states and Berry phases (94 atoms): 1,338 s on 8 vCPUs (Intel Xeon).", "r²SCAN+rVV10 single points in our DFT code, with a search for lower electronic states, 2 runs (94 atoms): 204 to 262 s each on 8 vCPUs (Intel Xeon)."]}